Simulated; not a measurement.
{"formula": "Ba5Sr2Ca", "space_group": "Pmc2_1", "property": "Bader charges", "method": {"name": "r²SCAN, with Bader's analysis of the density", "program": "our DFT code", "known_error": "In our tests on over 100 crystals, our DFT code's and VASP's mean charges of an element differed by 0.01 e in the median, and by about 0.3 e at most, in perchlorates, where our DFT code's match a calculation with all the electrons."}, "notes": ["Sites are numbered by element in the order of the structure's list, and are given only where an element's atoms differ by 0.05 e or more.", "A Bader charge is not an oxidation state: in a salt it's usually smaller, and in an alloy it also counts how the atoms share the space.", "Our own script averages the atoms' charges, and gives any maximum of the density on a bond between two like atoms of a non-metal or metalloid to those atoms."], "caution": "Some of these results are doubtful; see the notes after them.", "values": {"mean_charges_e": null}, "structure": {"cell": {"a": 6.765, "b": 16.876, "c": 8.594}, "sites": [["Ba", "2a", 0, 0.0038, 0], ["Ba", "2a", 0, 0.2488, 0.3886], ["Ba", "2a", 0, 0.492, 0.8131], ["Ba", "2b", 0.5, 0.1308, 0.7248], ["Ba", "2b", 0.5, 0.3695, 0.0794], ["Sr", "2b", 0.5, 0.1254, 0.2221], ["Sr", "2b", 0.5, 0.3711, 0.582], ["Ca", "2a", 0, 0.2478, 0.8929]], "relaxed_in": "r²SCAN", "starting_structure": "a calculated one from the Alexandria database"}, "ground_state": {"method": "r²SCAN", "program": "our DFT code", "energy_above_hull_meV_per_atom": 25, "magnetic_order": "antiferromagnetic", "kind_of_order_is_decided_in_this_method": false}, "notes_on_the_results": {"notes": ["A run for this analysis departs from the ground state's: a moment differs by 0.30 μB. So one of the two isn't converged, or they are in different states. For that reason its figures, which follow, don't count as the crystal's values.", "Bader charges, in e, as each element's mean: Ba +0.36, Sr −0.32 and Ca −1.18.", "Where an element's atoms differ, their charges by site are: Ba1 +0.31, Ba2 +0.32, Ba3 +0.28, Ba4 +0.44, Ba5 +0.48, Sr1 −0.36 and Sr2 −0.29.", "The atoms' regions have mean volumes, in Å³, of: Ba 55.3, Sr 66.6 and Ca 80.7.", "The remaining notes are on the crystal's structure and ground state.", "The crystal's relaxation began in space group Pbam with 16 atoms in the primitive cell, and didn't keep that symmetry.", "The magnetic order is undecided, since the lowest states are too close to rank with confidence. Only some starts reach its moments, and DFT often gives such a metal moments that the real one lacks, so this one's may not be real."]}, "run_times": {"this_property": ["Our DFT code, r²SCAN single point with Bader charges (32 atoms, 48 k-points, spin-polarised): 56 min on 16 vCPUs (AMD EPYC)."]}}